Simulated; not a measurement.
{"material": "amorphous SiO₂/largely crystalline HfO₂ with an oxide layer of 50% Ca and 50% Mg", "family": "dipole layers between amorphous silica and largely crystalline hafnia", "design": {"dopant": "Mg", "codopant": "Ca", "share": 50}, "added_cations_1e14_per_cm2": {"Ca": 3.63, "Mg": 3.63}, "method": "Learned potentials made this structure. NEP89 quenched the two films, and PET-MAD relaxed them, and then, with every mass set to 25 u, melted the middle of the stack at 5000 K, held it at 3200 K for 4.5 ps, cooled it to 1400 K in 9 ps and then to 100 K, and relaxed it. r²SCAN at 500 eV (PAW, Γ point, dipole correction) then relaxed it for up to 12 steps, towards 0.12 eV/Å. Atoms tagged 0 stayed where the potentials put them, and those tagged 2 moved as one body. The undoped stacks' and crystalline oxides' values were calculated beforehand in the DFT code, with the same PAW files. A threshold shift is the vacuum step of a blank, which is the same stack with a layer of HfO₂, less this stack's.", "check_against_measurements": "This method missed its check: for six elements, differences between mean shifts were 0.32 V off, where 0.25 was allowed and predicting no change gives 0.44. That supports a large change's direction, and not its size. The other quantities are unchecked. No measured shift was compared for Ca.", "limits": "There is no silicon channel, gate metal or fixed charge, and the layer was put at the interface by hand. The potentials have no explicit long-range electrostatics. PET-MAD's energies favour large dipoles more than r²SCAN's do, so it probably exaggerates differences between layers. The slab's free faces can set its gap. The melt's height is fixed by an assumed volume for each oxide, which the added thickness mostly repeats.", "note": "This is one small glass. Its step scatters from glass to glass by 0.6 to 1.2 V, depending on the layer, so only the mean of many is a prediction. A state's shares are as the DFT code divides it among the atoms, and another division would give other shares.", "zero_of_the_shifts": "The blank only adds HfO₂ to HfO₂, which should shift nothing, yet its vacuum step lies 0.26 ± 0.05 V from that of the stack with no layer, for an unknown cause. So the zero of these shifts is unsure by about that much, and those from the blank were mostly more negative than the measured ones.", "threshold_shift_of_all_cells_V": {"mean": -0.598, "standard_error": 0.076, "cells": 128, "mean_from_the_stack_with_no_layer": -0.333}, "r2SCAN": {"vacuum_step_hafnia_less_silica_eV": 0.604, "slab_gap_eV": 3.132, "highest_filled_state_shares": {"O": 0.95, "Si": 0.0, "Hf": 0.05, "Ca": 0.0, "Mg": 0.0}, "lowest_empty_state_shares": {"O": 0.63, "Si": 0.32, "Hf": 0.01, "Ca": 0.01, "Mg": 0.03}, "threshold_shift_V": -2.248, "largest_force_left_eV_per_angstrom": 0.063, "dopants": {"Ca": {"effective_coordination_number": 5.04, "oxygen_bond_angstrom": 2.356, "share_of_its_oxygens_on_Si": 0.47, "share_of_its_oxygens_on_Hf": 0.63}, "Mg": {"effective_coordination_number": 3.9, "oxygen_bond_angstrom": 1.975, "share_of_its_oxygens_on_Si": 0.6, "share_of_its_oxygens_on_Hf": 0.47}}, "Si_O_Si_bridges": 42, "oxygens_on_one_Si": 12, "O_O_bonds": 0}, "structure_from_the_learned_potentials": {"cell_angstrom": [10.5, 10.5, 29.0], "elements": "O O O O O O Si Si Si O O O Si O Si Si Si Si O O O O O Si O O O Si O O Si O O O Si O O O Si O O Si O O O O O Si Si O Si O O O O O Si O O Si O Si O Si Si Si O O Si O O O O Hf Hf O Hf Hf O O Hf O O O Hf O O O O O O O Hf O Hf O O O O O Hf Hf O O O Hf Hf Hf O Hf O Hf O O O Hf O Hf O O O O O Hf O O O O O Hf O O Hf O Hf O O O Hf O O Hf Hf O Ca Mg O O Ca Mg Mg O Mg O Ca O O O Ca O", "tags": "1100110000001101000110000111010110110110110000010000101110000101010101111222211212222121212221212122212221121111211212122121111222121111111122121111111111111111", "positions_angstrom": [[0.6, 5.832, 12.761], [2.416, 5.836, 10.792], [2.245, 6.961, 6.279], [9.739, 0.756, 5.492], [0.218, 1.351, 11.193], [7.711, 9.144, 13.466], [4.377, 3.445, 7.06], [8.325, 4.834, 6.841], [2.793, 5.748, 7.207], [3.972, 4.904, 6.428], [1.731, 2.239, 9.131], [9.006, 8.667, 5.82], [4.423, 8.475, 14.733], [5.41, 7.82, 13.607], [6.05, 4.673, 9.069], [7.002, 7.804, 14.036], [5.438, 9.182, 6.897], [8.047, 7.608, 6.617], [8.058, 1.578, 7.263], [2.632, 2.225, 11.693], [3.857, 7.973, 10.866], [2.16, 9.079, 8.03], [0.265, 2.458, 7.069], [9.608, 6.411, 8.852], [4.755, 3.789, 8.621], [6.864, 3.706, 10.131], [2.864, 8.665, 14.468], [10.494, 10.226, 11.308], [3.973, 8.956, 6.221], [8.351, 4.166, 14.342], [6.451, 1.424, 7.141], [5.788, 9.945, 10.938], [3.864, 1.814, 14.036], [10.213, 9.863, 7.7], [7.069, 4.982, 13.819], [0.711, 3.843, 10.975], [1.187, 9.284, 5.622], [5.286, 5.866, 9.976], [3.904, 1.608, 12.459], [9.506, 5.06, 7.953], [9.988, 6.048, 10.434], [0.865, 5.428, 11.222], [5.422, 9.258, 8.54], [1.712, 4.614, 7.679], [3.032, 2.526, 6.947], [6.487, 8.022, 6.49], [5.645, 2.652, 6.429], [3.744, 6.509, 10.073], [9.346, 2.083, 6.403], [3.34, 6.514, 8.52], [2.411, 8.58, 6.494], [6.914, 4.845, 7.688], [5.201, 9.827, 15.221], [8.411, 7.38, 8.226], [3.732, 0.064, 9.917], [0.861, 9.509, 10.133], [1.359, 2.394, 10.703], [0.404, 7.352, 8.623], [8.251, 6.157, 5.904], [1.647, 2.975, 7.701], [6.047, 0.08, 6.337], [4.123, 9.525, 11.143], [5.942, 1.275, 8.674], [6.622, 2.98, 11.598], [10.173, 9.781, 6.078], [5.286, 0.054, 9.439], [8.738, 3.546, 5.919], [7.776, 1.968, 12.15], [0.667, 8.96, 8.643], [6.376, 4.226, 12.573], [0.561, 9.715, 12.73], [4.502, 7.445, 16.019], [5.388, 4.508, 19.74], [1.945, 4.479, 21.975], [8.942, 4.472, 21.981], [0.193, 0.337, 21.684], [0.198, 7.062, 23.077], [9.019, 6.896, 16.801], [5.501, 9.795, 19.895], [7.196, 5.588, 21.696], [7.173, 5.482, 19.263], [7.196, 0.339, 21.69], [5.447, 5.918, 23.508], [0.177, 3.059, 21.492], [3.694, 1.809, 23.076], [1.587, 0.488, 15.639], [1.943, 0.669, 23.494], [3.698, 8.423, 18.426], [5.442, 3.107, 23.461], [1.755, 9.799, 19.736], [1.953, 8.362, 23.44], [3.712, 8.311, 21.488], [0.189, 1.81, 23.076], [10.049, 6.958, 14.986], [3.703, 7.064, 23.076], [1.689, 7.024, 19.534], [8.949, 8.359, 23.454], [2.578, 5.495, 15.092], [1.949, 5.922, 23.5], [1.936, 3.109, 23.442], [5.448, 9.724, 21.972], [0.227, 8.396, 19.392], [8.945, 0.664, 23.501], [3.698, 0.339, 21.682], [5.453, 8.36, 23.451], [7.277, 8.757, 19.373], [4.516, 1.436, 15.958], [5.448, 4.473, 21.984], [0.46, 3.324, 14.58], [3.509, 3.588, 18.757], [9.705, 2.634, 17.668], [4.261, 5.346, 16.042], [5.44, 0.664, 23.499], [7.597, 5.345, 17.346], [1.925, 4.317, 19.798], [7.192, 1.81, 23.083], [3.856, 0.031, 17.26], [8.944, 9.723, 21.974], [9.228, 1.434, 15.232], [8.951, 5.917, 23.505], [3.702, 3.06, 21.495], [10.434, 5.318, 16.964], [3.7, 5.586, 21.691], [0.473, 2.036, 16.135], [4.288, 3.364, 16.721], [3.712, 5.608, 17.967], [7.029, 9.401, 17.581], [8.936, 3.107, 23.459], [7.19, 3.057, 21.498], [1.946, 9.728, 21.968], [5.947, 7.121, 19.309], [0.194, 5.585, 21.69], [3.686, 10.394, 19.288], [1.722, 3.082, 17.551], [0.171, 4.095, 18.623], [9.059, 9.586, 19.876], [7.589, 6.469, 13.27], [8.644, 7.179, 18.913], [3.661, 6.85, 19.549], [8.978, 4.568, 19.768], [0.192, 8.31, 21.491], [7.2, 7.064, 23.083], [0.672, 5.308, 14.826], [7.202, 8.308, 21.493], [7.838, 3.233, 16.436], [2.005, 10.262, 13.861], [8.998, 9.733, 11.123], [3.643, 10.395, 12.438], [2.071, 8.927, 16.646], [5.214, 8.89, 17.189], [9.205, 2.554, 13.62], [5.235, 2.061, 11.648], [7.478, 10.426, 11.983], [4.002, 1.788, 19.138], [7.653, 10.305, 15.654], [5.928, 5.101, 14.948], [6.389, 1.628, 16.034], [10.457, 8.332, 17.39], [9.721, 7.797, 12.881], [7.49, 7.707, 15.58]]}, "structure_after_r2SCAN": {"cell_angstrom": [10.5, 10.5, 29.0], "elements": "O O O O O O Si Si Si O O O Si O Si Si Si Si O O O O O Si O O O Si O O Si O O O Si O O O Si O O Si O O O O O Si Si O Si O O O O O Si O O Si O Si O Si Si Si O O Si O O O O Hf Hf O Hf Hf O O Hf O O O Hf O O O O O O O Hf O Hf O O O O O Hf Hf O O O Hf Hf Hf O Hf O Hf O O O Hf O Hf O O O O O Hf O O O O O Hf O O Hf O Hf O O O Hf O O Hf Hf O Ca Mg O O Ca Mg Mg O Mg O Ca O O O Ca O", "tags": "1100110000001101000110000111010110110110110000010000101110000101010101111222211212222121212221212122212221121111211212122121111222121111111122121111111111111111", "positions_angstrom": [[0.443, 5.874, 12.758], [2.359, 5.894, 10.806], [2.245, 6.961, 6.279], [9.739, 0.756, 5.492], [0.091, 1.402, 11.034], [7.554, 9.289, 13.391], [4.377, 3.445, 7.06], [8.325, 4.834, 6.841], [2.793, 5.748, 7.207], [3.972, 4.904, 6.428], [1.731, 2.239, 9.131], [9.006, 8.667, 5.82], [4.163, 8.732, 14.618], [5.166, 8.094, 13.482], [6.05, 4.673, 9.069], [6.752, 7.992, 13.935], [5.438, 9.182, 6.897], [8.047, 7.608, 6.617], [8.058, 1.578, 7.263], [2.497, 2.252, 11.681], [3.824, 8.013, 10.832], [2.16, 9.079, 8.03], [0.265, 2.458, 7.069], [9.608, 6.411, 8.852], [4.755, 3.789, 8.621], [6.843, 3.703, 10.123], [2.6, 8.867, 14.332], [10.337, 10.294, 11.206], [3.973, 8.956, 6.221], [8.038, 4.394, 14.394], [6.451, 1.424, 7.141], [5.729, 10.0, 10.935], [3.632, 1.942, 14.011], [10.213, 9.863, 7.7], [6.779, 5.178, 13.768], [0.656, 3.907, 10.909], [1.187, 9.284, 5.622], [5.262, 5.87, 9.964], [3.778, 1.671, 12.453], [9.506, 5.06, 7.953], [9.925, 6.088, 10.43], [0.8, 5.478, 11.245], [5.422, 9.258, 8.54], [1.712, 4.614, 7.679], [3.032, 2.526, 6.947], [6.487, 8.022, 6.49], [5.645, 2.652, 6.429], [3.715, 6.532, 10.086], [9.346, 2.083, 6.403], [3.34, 6.514, 8.52], [2.411, 8.58, 6.494], [6.914, 4.845, 7.688], [4.924, 10.078, 15.109], [8.411, 7.38, 8.226], [3.688, 0.064, 9.87], [0.792, 9.505, 10.136], [1.262, 2.44, 10.668], [0.404, 7.352, 8.623], [8.251, 6.157, 5.904], [1.647, 2.975, 7.701], [6.047, 0.08, 6.337], [4.07, 9.569, 11.149], [5.942, 1.275, 8.674], [6.496, 3.056, 11.608], [10.173, 9.781, 6.078], [5.246, 0.061, 9.428], [8.738, 3.546, 5.919], [7.647, 2.072, 12.196], [0.667, 8.96, 8.643], [6.214, 4.344, 12.499], [0.308, 9.839, 12.675], [4.208, 7.702, 15.908], [4.942, 4.808, 19.606], [1.506, 4.801, 21.811], [8.503, 4.795, 21.817], [-0.246, 0.66, 21.52], [-0.241, 7.384, 22.912], [8.647, 7.045, 16.717], [5.067, 10.092, 19.724], [6.757, 5.91, 21.532], [6.734, 5.781, 19.129], [6.757, 0.661, 21.526], [5.008, 6.241, 23.344], [-0.262, 3.381, 21.328], [3.255, 2.132, 22.912], [1.135, 0.566, 15.584], [1.504, 0.992, 23.329], [3.262, 8.702, 18.307], [5.003, 3.429, 23.297], [1.31, 10.131, 19.561], [1.514, 8.684, 23.276], [3.273, 8.634, 21.324], [-0.25, 2.133, 22.911], [9.74, 7.063, 14.911], [3.264, 7.387, 22.912], [1.27, 7.338, 19.431], [8.51, 8.682, 23.289], [2.217, 5.737, 15.107], [1.51, 6.245, 23.335], [1.498, 3.431, 23.278], [5.009, 10.046, 21.808], [-0.178, 8.715, 19.249], [8.506, 0.986, 23.337], [3.258, 0.661, 21.518], [5.014, 8.683, 23.287], [6.851, 9.046, 19.228], [4.206, 1.732, 15.983], [5.009, 4.796, 21.82], [0.162, 3.42, 14.571], [3.159, 3.872, 18.66], [9.387, 2.681, 17.753], [3.946, 5.626, 15.964], [5.0, 0.986, 23.335], [7.123, 5.552, 17.224], [1.542, 4.598, 19.669], [6.753, 2.133, 22.919], [3.446, 0.237, 17.085], [8.505, 10.046, 21.81], [8.846, 1.656, 15.29], [8.512, 6.239, 23.341], [3.263, 3.382, 21.331], [9.981, 5.399, 16.918], [3.261, 5.908, 21.527], [0.136, 2.147, 16.166], [3.962, 3.676, 16.622], [3.3, 5.891, 17.854], [6.61, 9.683, 17.449], [8.496, 3.43, 23.295], [6.751, 3.379, 21.334], [1.507, 10.05, 21.804], [5.497, 7.414, 19.161], [-0.245, 5.907, 21.526], [3.262, 10.682, 19.114], [1.37, 3.28, 17.456], [-0.233, 4.2, 18.65], [8.635, 9.874, 19.711], [7.314, 6.643, 13.169], [8.169, 7.437, 18.763], [3.235, 7.132, 19.443], [8.541, 4.844, 19.613], [-0.247, 8.632, 21.326], [6.761, 7.386, 22.919], [0.339, 5.4, 14.875], [6.763, 8.631, 21.329], [7.561, 3.384, 16.526], [1.709, 10.466, 13.823], [8.845, 9.836, 10.939], [3.55, 10.475, 12.394], [1.713, 8.992, 16.502], [4.807, 9.153, 17.103], [8.894, 2.764, 13.714], [5.112, 2.136, 11.647], [7.408, 10.55, 11.93], [3.741, 2.049, 18.827], [7.294, 10.523, 15.566], [5.532, 5.373, 14.748], [6.068, 1.866, 16.047], [10.065, 8.497, 17.258], [9.53, 7.865, 12.838], [7.171, 7.886, 15.493]]}, "run_times": ["melt and quench of 2 cells with the learned potential PET-MAD, 64 runs (160 atoms): 2,110 to 10,808 s each on 4 vCPUs (AMD EPYC, Intel Xeon).", "r²SCAN relaxation, 128 runs (160 atoms): 82 to 822 s each on 16 vCPUs (AMD EPYC, Intel Xeon).", "HSE06 single point, 4 runs (160 atoms): 378 to 899 s each on 16 vCPUs (AMD EPYC, Intel Xeon)."]}